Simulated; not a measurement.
{"formula": "C18H22CuN4O8S2", "space_group": "P-1", "property": "relaxed structure and formation energy", "method": {"name": "r²SCAN+rVV10", "program": "dft", "known_error": "On molecular and organic crystals with hydrogen in our tests, none with a Hubbard U, it put 14 formation energies 0.1 eV per atom below their measured enthalpies, and made volumes 5% too small, on average. Its competing phases and elements may have used any of our builds. Put on one zero, their energies agreed within 0.13 meV per atom in nine of ten, but about one magnetic run in fifty ended in another state."}, "notes": ["The hull is built from a list of measured and predicted phases of these elements, in the same method. Most of those were relaxed by a learned potential and then loosely by DFT, which in a few left the potential's cell as it was.", "In our tests the cohesive energies of 22 transition metals missed by 0.4 eV per atom on average, and a compound carries its elements' errors in proportion.", "The formation energy leaves out zero-point energy, which matters with so much hydrogen, and in our tests those of compounds rich in N–H bonds lay 0.06 to 0.19 eV per atom below their measured enthalpies.", "The cohesive energy is relative to free atoms, and not to free molecules.", "An organic compound can lie far above the hull and still keep, since its bonds change only over high barriers.", "The groups are judged by their atoms' distances, and leave out bonds to metals.", "A label such as N1 counts that element's sites, in the structure's order.", "The formation energy is relative to N₂ molecules, H₂ molecules, fcc Cu, graphite, O₂ molecules and orthorhombic S₈.", "Our list of phases has no other structure of this formula, so none was compared.", "Without a U, the gap in r²SCAN+rVV10 of a compound with moments on an open d shell can be several times too narrow.", "r²SCAN+rVV10 can choose the wrong magnetic order, or give one to a crystal that really has none."], "caution": "Some of these results are doubtful; see the notes after them.", "structure": {"cell": {"a": 5.924, "b": 8.17, "c": 10.796, "alpha": 78.43, "beta": 79.16, "gamma": 73.63}, "sites": [["N", "2i", 0.0784, 0.0991, 0.1359], ["N", "2i", 0.2399, 0.772, 0.0343], ["H", "2i", -0.0032, 0.0422, 0.2188], ["H", "2i", 0.0374, 0.6541, 0.8018], ["H", "2i", 0.0392, 0.8693, 0.6013], ["H", "2i", 0.088, 0.344, 0.0361], ["H", "2i", 0.1676, 0.7049, 0.1151], ["H", "2i", 0.2563, 0.0681, 0.1403], ["H", "2i", 0.3503, 0.5443, 0.9458], ["H", "2i", 0.3937, 0.7922, 0.0501], ["H", "2i", 0.3862, 0.7385, 0.8458], ["H", "2i", 0.3807, 0.9555, 0.4595], ["H", "2i", 0.5036, 0.5123, 0.2748], ["Cu", "1a", 0, 0, 0], ["C", "2i", 0.0263, 0.713, 0.8854], ["C", "2i", 0.0748, 0.6477, 0.5155], ["C", "2i", 0.1424, 0.3908, 0.4056], ["C", "2i", 0.1423, 0.7921, 0.5298], ["C", "2i", 0.2071, 0.546, 0.4233], ["C", "2i", 0.2697, 0.683, 0.9238], ["C", "2i", 0.3324, 0.8407, 0.4503], ["C", "2i", 0.4006, 0.5929, 0.3446], ["C", "2i", 0.4591, 0.7412, 0.3567], ["O", "2i", 0.13, 0.3542, 0.7777], ["O", "2i", 0.2176, 0.0911, 0.6817], ["O", "2i", 0.266, 0.2963, 0.3304], ["O", "2i", 0.4043, 0.0928, 0.8645], ["S", "2i", 0.3026, 0.1942, 0.7494]], "relaxed_in": "r²SCAN+rVV10", "before_relaxation": {"source": "a measured one from the Crystallography Open Database", "space_group": "P-1", "cell": {"a": 5.974, "b": 8.32, "c": 11.037, "alpha": 79.23, "beta": 78.95, "gamma": 75.26}, "sites": [["N", "2i", 0.0702, 0.1022, 0.134], ["N", "2i", 0.2309, 0.7807, 0.034], ["H", "2i", 0.0084, 0.0559, 0.2093], ["H", "2i", 0.0499, 0.6693, 0.8095], ["H", "2i", 0.0621, 0.8561, 0.5855], ["H", "2i", 0.0694, 0.3404, 0.05], ["H", "2i", 0.175, 0.7189, 0.1039], ["H", "2i", 0.2261, 0.0834, 0.1314], ["H", "2i", 0.3328, 0.5721, 0.9492], ["H", "2i", 0.3673, 0.7992, 0.0447], ["H", "2i", 0.3747, 0.7353, 0.8584], ["H", "2i", 0.3758, 0.9359, 0.4526], ["H", "2i", 0.484, 0.5272, 0.2851], ["Cu", "1a", 0, 0, 0], ["C", "2i", 0.032, 0.7158, 0.886], ["C", "2i", 0.0761, 0.6472, 0.5127], ["C", "2i", 0.1372, 0.3933, 0.407], ["C", "2i", 0.1443, 0.7913, 0.5241], ["C", "2i", 0.2043, 0.5475, 0.423], ["C", "2i", 0.2673, 0.6908, 0.9261], ["C", "2i", 0.3325, 0.8388, 0.4453], ["C", "2i", 0.3968, 0.594, 0.3443], ["C", "2i", 0.4572, 0.7403, 0.3547], ["O", "2i", 0.1407, 0.3498, 0.7788], ["O", "2i", 0.216, 0.0968, 0.6853], ["O", "2i", 0.2551, 0.303, 0.3324], ["O", "2i", 0.403, 0.0987, 0.8602], ["S", "2i", 0.3057, 0.1963, 0.7506]]}}, "values": {"formation_energy_eV_per_atom": -0.364, "energy_above_hull_meV_per_atom": 191, "cohesive_energy_eV_per_atom": 4.77, "band_gap_eV": 1.01, "gap_is_direct": false, "least_direct_gap_eV": 1.15, "density_g_per_cm3": 1.88, "volume_Å3_per_atom": 8.84, "magnetic_order": "ferromagnetic", "kind_of_order_is_decided_in_this_method": false, "net_moment_μB_per_formula_unit": 1.0, "covalent_groups_of_non_metals_per_formula_unit": {"C2H8N2": 2, "C14H6O8S2": 1}, "dimensions_of_bonding": 0, "is_polar": false, "nearest_neighbours_Å": {"N–H": 1.02, "H–C": 1.08, "C–O": 1.22, "C–C": 1.38, "O–S": 1.46, "N–Cu": 1.99}, "neighbours": {"N1 and N2": "2 H at 1.02 Å (108 to 109° apart), 1 C at 1.47 to 1.48 Å and 1 Cu at 1.99 to 2.01 Å (C–N–Cu 107 to 108°)", "H1": "1 N at 1.02 Å, facing 1 O at 1.94 Å (N–H···O 154°)", "H2, H3, H4, H7, H9, H10 and H11": "1 C at 1.08 to 1.09 Å", "H5, H6 and H8": "1 N at 1.02 Å, facing 1 O at 2.04 to 2.14 Å (N–H···O 148 to 155°)", "Cu": "4 N (2 at 1.99 and 2 at 2.01 Å) and 2 O at 2.78 Å [CuN₄ square, angles 86 to 94°]", "C1 and C6": "2 H at 1.09 Å (108° apart), 1 N at 1.47 to 1.48 Å and 1 C at 1.52 Å (N–C–C 108°)", "C2 and C5": "3 C at 1.39 to 1.48 Å", "C3": "1 O at 1.22 Å and 2 C at 1.48 Å", "C4, C7 and C8": "1 H at 1.08 Å and 2 C at 1.38 to 1.39 Å (C–C–C 119 to 121°)", "C9": "2 C at 1.39 Å (121° apart) and 1 S at 1.78 Å", "O1 and O2": "1 S at 1.46 Å", "O3": "1 C at 1.22 Å", "O4": "1 S at 1.48 Å and 1 Cu at 2.78 Å (S–O–Cu 99°)", "S": "3 O (2 at 1.46 and 1 at 1.48 Å) and 1 C at 1.78 Å"}, "shortest_distances_of_other_pairs_Å": {"Cu–C": 2.82}, "lowest_mixture_of_other_formulas": [{"formula": "(NH4)2CO3·H2O", "space_group": "Pnma", "share_of_atoms": 0.515, "formation_energy_eV_per_atom": -0.855, "structure_is_from": "OQMD"}, {"formula": "C", "share_of_atoms": 0.297}, {"formula": "H2O", "space_group": "R-3", "share_of_atoms": 0.073, "formation_energy_eV_per_atom": -1.067, "structure_is_from": "the Materials Project"}, {"formula": "(NH4)2S5", "space_group": "P2_1/c", "share_of_atoms": 0.045, "formation_energy_eV_per_atom": -0.3, "structure_is_from": "the Materials Project"}, {"formula": "CuS", "space_group": "R-3m", "share_of_atoms": 0.036, "formation_energy_eV_per_atom": -0.291, "structure_is_from": "our own calculations"}, {"formula": "(NH4)2S", "space_group": "Fm-3m", "share_of_atoms": 0.033, "formation_energy_eV_per_atom": -0.377, "structure_is_from": "OQMD"}], "energy_above_that_mixture_meV_per_atom": 191}, "measured": ["Measured at an unlisted temperature: a = 5.974 Å, b = 8.320 Å, c = 11.037 Å, α = 79.23°, β = 78.95° and γ = 75.26° (Acta Crystallographica E, 2007; COD 2212467). The relaxed volume is 5.6% smaller. In the measured cell, the relaxed fractional coordinates put every atom but H within 0.08 Å of its measured place, and every H within 0.24 Å. A measured place of H is often rough, above all where it was found with X-rays, which hardly see H and put it too near the atom that it is bonded to."], "notes_on_the_results": {"notes": ["DFT reaches this structure both by itself and after a learned potential has taken the relaxation's first steps. No distortion of lower symmetry was looked for, except any that an order of spins or orbitals brings, so the crystal may be unstable against one.", "Another state ties with parallel spins, which are shown by convention.", "The lowest orders that were compared lie within 1 meV per magnetic atom of each other, so in this method the crystal would order only below about 10 K, if at all, unless other pairs of spins couple more strongly.", "Its volume ends 6% smaller than in the measured structure from which it began. The calculation leaves out thermal and zero-point expansion.", "Through its 4 N and 2 O, Cu shares corners with 2 S. Through its 3 O, S shares a corner with 1 Cu. That count leaves out C.", "The strongest bonds, judged by their lengths, form separate C₁₄H₆O₈S₂ and CuC₄N₄H₁₆ groups, and the shortest contact between those is H–O at 1.94 Å. Between atoms other than H it is Cu–O at 2.78 Å.", "The CuS in the mixture lies 8 meV per atom below a measured form, which is in space group P6_3/mmc (COD 9009723).", "The magnetic order is undecided, since the lowest states are too close to rank with confidence.", "The gap depends on the order: in r²SCAN+rVV10 and on the same k-points, another state, with opposed spins and no net moment, has a gap that is 0.06 eV wider.", "The band gap is indirect, from the zone-boundary point k = (0, 0, 0.5) to the zone-boundary point k = (0.5, 0, 0.5). Both edges of the gap belong to the majority spin. The least direct gap within one spin lies at a point near k = (0.46, 0.07, 0.5). Here k is in the reciprocal axes of the conventional cell."]}, "run_times": {"relaxation_and_ground_state": ["The learned potential PET-MAD, first guess at the structure, which DFT may not use (55 atoms): 31 s on 4 vCPUs (Intel Xeon).", "r²SCAN+rVV10 single point, 16 runs: from 7 s (55 atoms, 16 k-points, light settings) to 20 s (110 atoms, 12 k-points, spin-polarised, light settings) on 16 vCPUs (AMD EPYC), summing to 3.5 min.", "r²SCAN+rVV10 relaxation, 6 runs (spin-polarised): from 22 s (55 atoms, 12 k-points, 9 steps) to 82 s (110 atoms, 48 k-points, 2 steps) on 16 vCPUs (AMD EPYC), summing to 4.7 min.", "r²SCAN+rVV10 single point with band energies, 2 runs (55 atoms, 96 k-points, spin-polarised): 42 s (bands at 38 k-points) and 75 s (bands at 109 k-points) on 16 vCPUs (AMD EPYC).", "Together these used 2.8 vCPU-hours."]}}